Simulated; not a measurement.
{"formula": "Ga2I3", "space_group": "P2_1/c", "property": "refractive index and optical absorption", "method": {"name": "r²SCAN+rVV10 by independent particles, moved to HSE06's gap, without excitons, local fields, phonons or spin–orbit coupling", "program": "dft", "known_error": "In our tests on 54 crystals with direct gaps over 1.2 eV, it missed the refractive index measured below the gap by 3% on average, while Abbe numbers were about a quarter too high, and absorption near the edge was often only half the measured."}, "notes": ["If p, d or f levels of I form a band edge, spin–orbit coupling mixes them, which can brighten a weak or forbidden transition, though not one that parity forbids, and can shrink the spread between polarisations.", "The onsets share the error of HSE06's gap. In our tests on 31 oxides and halides of Zn, Cd, Ga, In, Ge, Sn or Sb, HSE06's gap was nearly always narrower than the measured one, by 0.55 eV on average.", "Coordinates of k are in the reciprocal axes of the conventional cell.", "The remaining notes are on the crystal's structure and ground state.", "The gap of a halide in r²SCAN+rVV10 is typically 25 to 35% too narrow, by our tests."], "caution": "Some of these results are doubtful; see the notes after them.", "structure": {"cell": {"a": 7.605, "b": 8.495, "c": 13.577, "beta": 123.12}, "sites": [["Ga", "4e", 0.1254, 0.0987, 0.0593], ["Ga", "4e", 0.2511, 0.6277, 0.2939], ["I", "4e", 0.0604, 0.6629, 0.9146], ["I", "4e", 0.3134, 0.2026, 0.9575], ["I", "4e", 0.4145, 0.5132, 0.7639]], "relaxed_in": "r²SCAN+rVV10", "starting_structure": "a measured one from the Crystallography Open Database"}, "values": {"refractive_index_at_long_wavelengths": 2.36, "electronic_permittivity": 5.59, "refractive_index_at_589_nm": 2.54, "refractive_index_at_589_nm_by_polarisation": {"at 46° from c": 2.5, "at 13° from a": 2.54, "along b": 2.57}, "birefringence_at_long_wavelengths": 0.047, "birefringence_at_589_nm": 0.069, "abbe_number": 9.5, "onset_of_direct_absorption_at_1_per_μm_eV": 3.08, "onset_above_band_gap_eV": 0.08, "onset_of_direct_absorption_at_10_per_μm_eV": 3.16, "direct_absorption_at_589_nm_per_μm": 0, "efficiency_of_an_ideal_solar_cell_0.5_μm_thick_by_direct_absorption_percent": 3.7}, "ground_state": {"method": "r²SCAN+rVV10", "program": "dft", "energy_above_hull_meV_per_atom": 9, "magnetic_order": "none"}, "notes_on_the_results": {"notes": ["Every transition is moved up by 0.50 eV, which makes the least direct gap 3.05 eV, as in HSE06. The band gap in HSE06 is 3.00 eV, and without phonons nothing is absorbed between the two.", "The transition across r²SCAN+rVV10's least direct gap, at a point near k = (0, 0.25, 0), is weak: its Kane energy 2|p|²/m is 0.32 eV, as a mean over polarisations. The first transition at that point whose mean Kane energy is 1 eV or more lies 0.30 eV higher.", "Some polarisation reaches 1 per μm at 3.05 eV, and at 3.19 eV all of them do, a spread of 0.13 eV. The first polarisation lies at 52° from a and the last at 19° from c, 90° apart.", "Up to 10 eV, the mean ε₂, smoothed by 0.1 eV, has peaks of 3.0 at 3.3 eV and 11 at 5.1 eV.", "Sunlight (AM1.5G) offers 1.8 mA/cm² above the band gap of 3.00 eV, of which a film 500 nm thick on a mirror, with no reflection at its front, absorbs 1.5. With only the radiative loss of a perfect absorber with that gap, a film's efficiency would be 3.7%.", "Spin–orbit coupling, which is left out, narrows the least direct gap by 0.08 eV, and may move the onsets by as much."]}, "run_times": {"this_property": ["HSE06 single point with band energies (20 atoms, 18 k-points, bands at 11 k-points): 39 s on 32 vCPUs (AMD EPYC).", "r²SCAN+rVV10 single point with independent-particle optics (20 atoms, 24 k-points, 12-point k-mesh for the optics, 278 bands, k·p interpolation between the k-points): 49 s on 16 vCPUs (AMD EPYC).", "r²SCAN+rVV10 single point with independent-particle optics (20 atoms, 24 k-points, 1 k-point for the optics, 49 empty bands): 29 s on 16 vCPUs (AMD EPYC).", "Together these used 42 vCPU-minutes."]}}